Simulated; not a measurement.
{"formula": "Mg6HfS8", "space_group": "Fm-3m", "property": "surface energy and band edges", "of": {"face": "(2 1 0)", "terminations": ["Mg2HfS4, with Mg4S4 at 1.17 Å beneath it as cut", "Mg4S4, with Mg2HfS4 at 1.17 Å beneath it as cut"]}, "method": {"name": "r²SCAN on a slab, with HSE06 for the band edges that are marked so", "program": "dft", "known_error": "In our tests on ten faces, ionisation energies were on average 0.4 eV off in HSE06 and 0.8 in r²SCAN, and up to 1.1 and 1.7 too low (MgO), and seven faces' affinities 0.3 and 0.4 eV off on average, and up to 0.9 and 1.2; the surface energy is untested."}, "notes": ["The band edges are the crystal's own, and leave out the face's states in the gap, which either side may hold.", "The cut breaks 14.8 Mg–S (2.61 Å) and 2.5 Hf–S (2.55 Å) bonds per nm², for the two new faces together.", "The slab's two sides differ, so its energy and stress are their means, and any pair of numbers is in the order of the terminations.", "The slab is bare and stoichiometric. A learned potential (PET-OMat) chose its cut and starting positions, from which r²SCAN relaxed it, with its middle held. A reconstruction may have been missed.", "The values leave out spin–orbit coupling.", "The remaining notes are on the crystal's structure and ground state.", "The gap in r²SCAN is typically 20 to 30% too narrow, by our tests."], "caution": "Some of these results are doubtful; see the notes after them.", "values": {"mean_surface_energy_J_per_m2": 0.77, "ionisation_energy_eV": [6.13, 5.87], "electron_affinity_eV": [3.35, 3.08], "ionisation_energy_hse06_eV": [6.47, 6.21], "electron_affinity_hse06_eV": [3.09, 2.82], "filled_surface_states_above_valence_top_eV": 0.58, "mean_tensile_surface_stress_averaged_over_directions_N_per_m": 0.4, "outer_atoms_move_out_from_slab_middle_A": [{"S": {"least": 0.09, "greatest": 0.38}, "Mg": -0.27, "Hf": -0.41}, {"S": {"least": 0.02, "greatest": 0.18}, "Mg": -0.27}]}, "structure": {"cell": {"a": 10.428}, "sites": [["Mg", "24d", 0, 0.25, 0.25], ["Hf", "4a", 0, 0, 0], ["S", "8c", 0.25, 0.25, 0.25], ["S", "24e", 0.2441, 0, 0]], "relaxed_in": "r²SCAN", "starting_structure": "a calculated one, made by putting other elements into a structure from the Materials Project or the Crystallography Open Database and relaxing it with the learned potential PET-OMat", "slab": {"atoms": 120, "thickness_A": 18.7, "surface_cell": {"a": 10.43, "b": 12.77, "gamma": 114.1}}}, "ground_state": {"method": "r²SCAN", "program": "dft", "energy_above_hull_meV_per_atom": 10, "magnetic_order": "none"}, "notes_on_the_results": {"notes": ["The surface stress isn't converged with thickness: a thinner slab gives 0.6 N/m.", "Another cut of this face gives 0.79 J/m², as the mean of its two sides."]}, "run_times": {"this_property": ["The learned potential PET-OMat, first guess at the structure, which DFT may not use (15 atoms): 13 s on 4 vCPUs (AMD EPYC).", "The learned potential PET-OMat, screening and relaxations of candidate slabs, 2 runs (at most 128 atoms): 95 s (1 face) and 4.9 min (8 faces) on 16 vCPUs (AMD EPYC).", "r²SCAN single point, 6 runs: from 9 s (15 atoms, 45 k-points) to 32 s (45 atoms, 9 k-points, cell with vacuum) on 4 vCPUs (AMD EPYC), summing to 1.9 min.", "r²SCAN single point, 8 runs (cell with vacuum): from 17 s (75 atoms, 2 k-points) to 46 s (120 atoms, 4 k-points) on 16 vCPUs, summing to 4.3 min.", "r²SCAN relaxation in a fixed cell, 6 runs (cell with vacuum): from 16 s (30 atoms, 9 k-points, 4 steps) to 2.4 min (120 atoms, 4 k-points, 6 steps) on 16 vCPUs, summing to 5.7 min.", "r²SCAN single point with band energies, 3 runs (bands at 10 k-points, cell with vacuum): from 17 s (45 atoms, 9 k-points) to 2.5 min (120 atoms, 4 k-points) on 16 vCPUs (AMD EPYC), summing to 5.0 min.", "r²SCAN single point with band energies (15 atoms, 3×3×3 k-mesh, bands at 1 k-point): 5 s on 4 vCPUs (AMD EPYC).", "HSE06 single point with band energies (15 atoms, 3×3×3 k-mesh, bands at 1 k-point): 11 s on 16 vCPUs (AMD EPYC).", "HSE06 single point, 3 runs (cell with vacuum): from 26 s (30 atoms, 4 k-points) to 98 s (75 atoms, 2 k-points) on 16 vCPUs (AMD EPYC), summing to 3.2 min.", "Together these used 6.8 vCPU-hours.", "These runs were for 3 cuts of its faces together."]}}